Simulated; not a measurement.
{"formula": "Ge2Ta2O7", "space_group": "Cmc2_1", "property": "lattice thermal conductivity", "of": {"temperature_K": 300}, "method": {"name": "harmonic phonons by finite displacements in r²SCAN", "program": "Our DFT code for the forces and phonopy 4.13 for the interpolation, with our own scripts for the force constants and sums", "known_error": "In our tests of r²SCAN, 11 of 136 crystals with a measured structure had an imaginary mode, and in 7 crystals whose lowest mode was at 20i to 73i cm⁻¹, VASP's lay within 9 cm⁻¹ of it."}, "notes": ["Wavevectors q are in the reciprocal axes of the conventional cell.", "The values leave out spin–orbit coupling.", "The remaining notes are on the crystal's structure and ground state.", "The gap in r²SCAN is typically 20 to 30% too narrow, by our tests."], "caution": "Some of these results are doubtful; see the notes after them.", "values": {"conductivity_W_per_m_K": null}, "structure": {"cell": {"a": 3.907, "b": 26.117, "c": 5.691}, "sites": [["Ge", "4a", 0, 0.0672, 0], ["Ge", "4a", 0, 0.2116, 0.3516], ["Ta", "4a", 0, 0.3374, 0.4053], ["Ta", "4a", 0, 0.4449, 0.9353], ["O", "4a", 0, 0.0577, 0.3508], ["O", "4a", 0, 0.1495, 0.9347], ["O", "4a", 0, 0.2768, 0.2201], ["O", "4a", 0, 0.2981, 0.6849], ["O", "4a", 0, 0.3863, 0.1219], ["O", "4a", 0, 0.4059, 0.603], ["O", "4a", 0, 0.494, 0.1676]], "relaxed_in": "r²SCAN", "starting_structure": "a calculated one from the Alexandria database"}, "ground_state": {"method": "r²SCAN", "program": "our DFT code", "energy_above_hull_meV_per_atom": 160, "magnetic_order": "none"}, "notes_on_the_results": {"notes": ["No conductivity was calculated, since the Boltzmann equation needs every phonon to be real.", "There are imaginary modes at 6 of the 6 wavevectors that were calculated. The lowest calculated mode is 184i cm⁻¹ at q = (0, 0, 1/2). It has 54% of its kinetic energy on Ge and 46% on O, and moves the atoms mostly along a. O moves furthest. So the crystal would distort at 0 K, unless zero-point motion prevents it. Heat can make such a structure stable, which harmonic phonons can't show."]}, "run_times": {"this_property": ["Our DFT code, r²SCAN single point (22 atoms, 120 k-points): 42 s on 4 vCPUs (AMD EPYC).", "Our DFT code, r²SCAN single point, 176 runs: from 14 s (22 atoms, 120 k-points) to 67 s (44 atoms, 60 k-points) on 16 vCPUs, summing to 97 min.", "Our DFT code, r²SCAN DFPT permittivity and Born charges with their ground state (22 atoms, 80 k-points, further k-points of its own for the field's response): 35 s on 16 vCPUs (AMD EPYC).", "phonopy, phonon spectrum and thermal properties from given force constants (22 atoms): 6 s on 4 vCPUs (AMD EPYC).", "phonopy, phonon density of states from given force constants (22 atoms): 3 s on 4 vCPUs (AMD EPYC).", "Together these used 26 vCPU-hours."]}}